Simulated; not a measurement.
{"formula": "NbO2", "space_group": "P2_1/c", "property": "point defect", "of": {"defect": "S on O's site", "site": ["O", "4e", 0.1242, 0.7281, 0.404]}, "method": {"name": "r²SCAN supercell at one k-point, searched from several starting structures in PBEsol, corrected for its size, and set against HSE06's band edges", "program": "VASP 6.6.1, with our DFT code for the band edges and the permittivity, and pydefect 0.10.1 for the correction", "known_error": "This sort of defect wasn't checked systematically, but donors' levels deeper than 0.1 eV were 0.4 eV from measured ones on average, and anion vacancies' 0.6 eV; formation energies were 0.5 eV off for Schottky and Frenkel pairs, nearly all in halides, and a like calculation of neutral oxygen vacancies was 0.8 eV off."}, "notes": ["An electron that might trap itself beside it wasn't sought. Only the nearest neighbours are listed, so longer bonds may be left out."], "caution": "Some of these results are doubtful; see the notes after them.", "values": {"stable_charges": null, "transition_levels": null, "formation_energy_with_fermi_level_at_valence_band_top_eV": null, "formation_energy_with_fermi_level_in_mid_gap_eV": null}, "structure": {"cell": {"a": 5.692, "b": 4.845, "c": 5.7, "beta": 116.53}, "sites": [["Nb", "4e", 0.2309, 0.0227, 0.2156], ["O", "4e", 0.1242, 0.7281, 0.404], ["O", "4e", 0.4045, 0.1997, 0.6083]], "relaxed_in": "r²SCAN", "starting_structure": "a calculated one from the Open Quantum Materials Database"}, "ground_state": {"method": "r²SCAN", "program": "our DFT code", "energy_above_hull_meV_per_atom": 0, "magnetic_order": "none"}, "notes_on_the_results": {"notes": ["Charges from +2 to −2 were calculated, in a supercell of 72 atoms whose images lie 9.7 Å apart. There, at one mean-value k-point, away from Γ, VASP relaxed 15 defect structures with PBEsol, and then, with r²SCAN, the best at each charge that the defect held. A relaxation stops, often at its first step in the second functional, once it is predicted to gain under 4 meV more in the first or 8 meV in the second, and that gain is counted. One that runs out of steps may have up to 50 meV left. The size correction (after Kumagai and Oba) uses a static permittivity of 20 to 34 by axis. Of two sites it is on the one that is lowest at a charge of 0, by 0.17 eV in PBEsol. Its other charges were started only there, and on another site its levels may differ.", "The band edges are HSE06's, by our DFT code, 1.2 eV apart. Aligned by the mean electrostatic potential, HSE06's valence-band top lies 0.45 eV below r²SCAN's, and its conduction-band bottom 0.33 eV above r²SCAN's, whose gap is 0.40 eV with the supercell's settings. Unless it is said below, a deep level stays put while those edges move, so its depth changes by that edge's shift.", "The defect's levels aren't settled, since not every starting structure settled in the search for a distortion that traps a hole there.", "What follows is what came out all the same, and none of it is settled. As the Fermi level rises through the gap, the defect's charge goes from +2 to 0. (+2/0) isn't settled: at a charge of +1, its electron might trap itself in so polar a crystal, and no distortion that would trap it was calculated. Whatever that state's energy, the charges +2 and 0 cross 0.62 eV above the valence-band top and 0.56 eV below the conduction-band bottom. The charge of 0 may not be stable at all, since the state at a charge of +1 may lie lower.", "At a charge of 0, it has 3 Nb at 2.24 to 2.35 Å, where O had 3 Nb at 2.01 to 2.08 Å. At a charge of +2, it has 3 Nb at 2.34 to 2.38 Å and 2 O at 2.79 to 2.86 Å, where O had 3 Nb at 2.01 to 2.08 Å and 1 O at 2.96 Å.", "Formation energy, not settled: 2.47 eV with the Fermi level in mid-gap (1.29 eV at the valence-band top and 2.54 eV at the conduction-band bottom), under the conditions of growth that favour the defect most, with chemical potentials, counted from the elements at 0 K, of −1.35 eV for S and −3.52 eV for O, in equilibrium with solid Nb₁₂O₂₉ from the Materials Project and solid Nb₂S₃ from our own calculations.", "Not every starting structure settled in the search for a distortion that traps a hole at a charge of 0, so a lower state at a charge of +1 may have been missed.", "These further numbers aren't settled. A state at a charge of +1 isn't counted, since a carrier might trap itself more deeply. If it is counted, then by r²SCAN's own states, at +2, +1 and 0, the metastable (+2/+1) lies 0.53 eV below the conduction-band bottom.", "Another form of this crystal is 1 meV per atom lower, so this one may be unstable to a distortion that this supercell can't hold.", "The remaining notes are on the crystal's structure and ground state.", "In r²SCAN, a gap as narrow as this crystal's is often half the real one, or less."]}, "run_times": {"this_property": ["Our DFT code, r²SCAN single point (12 atoms, 64 k-points): 7 s on 4 vCPUs (AMD EPYC).", "Our DFT code, HSE06 single point with band energies (12 atoms, 126 k-points, bands at 3 k-points): 90 s on 16 vCPUs (AMD EPYC).", "Our DFT code, r²SCAN single point with band energies (12 atoms, 126 k-points, bands at 4 k-points): 9 s on 4 vCPUs (AMD EPYC).", "Our DFT code, r²SCAN DFPT Γ-point phonons, permittivity and Born charges with their ground state (12 atoms, 160 k-points, further k-points of its own for the field's response): 63 s on 16 vCPUs (AMD EPYC).", "pydefect, finite-size charge corrections, 15 runs: 2 to 3 s each on 4 vCPUs, summing to 34 s.", "Its runs, timed or not, include those on the perfect crystal, and any on an element, but not those behind its hull of competing phases."]}}